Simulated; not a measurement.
{"formula": "K2Be2F7", "space_group": "C2/m", "property": "magnetic ground state among collinear orders", "method": {"name": "r²SCAN", "program": "dft", "known_error": "On oxides and halides that come out as metals without a U in our tests, it told rightly whether a magnet has a net moment or is an antiferromagnet in 25 of 44, and gave moments to 32 of 38 that have no magnetic order. Its competing phases and elements may have used any of our builds. Put on one zero, their energies agreed within 0.13 meV per atom in nine of ten, but about one magnetic run in fifty ended in another state."}, "notes": ["The moments are spins alone, and a site's is that within a sphere whose radius is about 0.4 of its atom's shortest bond.", "A label such as F3 counts that element's sites, in the structure's order.", "r²SCAN can give a metal moments that are too large, or that the real one lacks, and can choose the wrong order."], "caution": "Some of these results are doubtful; see the notes after them.", "structure": {"cell": {"a": 7.323, "b": 8.182, "c": 5.015, "beta": 94.93}, "sites": [["K", "4g", 0, 0.2507, 0], ["Be", "4i", 0.218, 0, 0.5294], ["F", "2c", 0, 0, 0.5], ["F", "4i", 0.2771, 0, 0.8235], ["F", "8j", 0.2143, 0.3565, 0.6362]], "relaxed_in": "r²SCAN", "starting_structure": "a calculated one from the Alexandria database"}, "values": {"magnetic_order": "ferromagnetic", "kind_of_order_is_decided_in_this_method": false, "net_moment_μB_per_formula_unit": 1.0, "magnetisation_T": 0.078, "site_moments_μB": {"F3": 0.22}, "spin_polarisation_at_fermi_level_percent": -100, "whole_band_gap_of_the_insulating_spin_eV": 8.53, "list_of_orders": [{"order": "parallel spins", "energy_meV_per_magnetic_atom": 0}, {"order": "spins opposed in all of the F3–F3 pairs at 3.31 Å and none at 4.04 Å", "energy_meV_per_magnetic_atom": 0.0}, {"order": "spins opposed in all of the F3–F3 pairs at 3.31 Å and all at 4.04 Å", "energy_meV_per_magnetic_atom": 0.1}, {"order": "spins opposed in none of the F3–F3 pairs at 3.31 Å and all at 4.04 Å", "energy_meV_per_magnetic_atom": 0.1}]}, "ground_state": {"method": "r²SCAN", "program": "dft", "energy_above_hull_meV_per_atom": 69}, "notes_on_the_results": {"notes": ["By their coarse meshes of k-points, the list's energies can be several meV off.", "The polarisation is averaged over about 0.1 eV, and is negative since it favours the minority spin.", "The magnetic order is undecided, since the lowest states are too close to rank with confidence. One of them has opposed spins and no net moment, and the values are for another.", "This is the lowest state found from 19 collinear starts. The list's distances and energies, per magnetic atom, are from rougher runs with fewer k-points, on the structure relaxed from parallel spins. With the full k-points, and relaxed only where that promised a gain, the best other state lies within 0.1 meV per magnetic atom of it. The list leaves out the state without moments, which lies at +57. The atoms that count as magnetic here are 4/7 of the F.", "It is a half-metal, with its gap in the majority spin. The crystal's carriers and moments are those of holes in its anions' p bands. A functional without exact exchange spreads such holes too far, and so can a hybrid on the same symmetric structure. A real crystal would probably trap them, on single anions or in bonds between two, and not be a magnetic metal."]}}